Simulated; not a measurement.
{"material": "amorphous Nb₀.₈Mg₀.₂O₁.₆N₀.₄ on GaN", "family": "amorphous insulators on GaN and silicon carbide", "design": {"channel": "GaN", "host": "Nb", "guest": "Mg", "share": 0.2, "nitrogen": 0.2}, "what": "one periodic stack of amorphous Nb₀.₈Mg₀.₂O₁.₆N₀.₄ and GaN(0001), with two interfaces", "formula": "Ga120Mg7Nb28H18N136O62", "method": "Quenched from the melt with the learned potential PET-MAD, and partly relaxed in r²SCAN with the channel's inner planes held. The barriers use this stack's line-up, HSE06 edges for the channel, and dielectric-dependent PBE0 edges for the vibrating glass. The channel is two mirrored halves, whose backs are capped with hydrogen and face each other across a gap.", "check_against_measurements": {"summary": "Barriers for holes were compared with 18 photoemission values from three groups, mostly of simple oxides on GaN. A change of insulator within one group's values was 0.63 eV off, against 1.03 eV for predicting no change, but among the metal oxides alone it was hardly better than predicting no change. Barriers for electrons failed the same check (1.6 eV off, no better than no change), and oxynitrides, the interface's own dipole and the other properties are unchecked.", "properties": {"barrier for holes": {"bar": "missed, with an error in a change of 0.63 eV, where 0.5 was allowed and predicting no change gives 1.03", "least_change_taken_as_resolved": "0.65 eV"}}, "failed": {"barrier for electrons": "an error in a change of 1.63 eV, against a bar of 0.50 and 1.60 for predicting no change"}}, "known_limit": "Against 12 measured cases on GaN and SiC, ten of this method's conduction edges were within about 0.8 eV, as often high as low. MgO's was about 3 eV too low, and that of an oxide of Al and Ti 1.5 eV too high. So a change in the barrier for electrons between insulators was no better than predicting none.", "caveats": ["By our own rule, a cell is partly crystallised if its cations' strongest Bragg peak is over half a perfect crystal's. Glassy ones have 0.15 to 0.4 of it, and some lie between.", "The hybrid's gaps of these glasses can miss those of real films by about 2 eV either way. Silica's is 9.9 eV against a measured 8.9 (Afanas'ev and Stesmans, 2000), and MgO's barriers on GaN are 2.3 eV for holes and 0.1 for electrons, against a measured 1.2 and 2.8 (Supardan and colleagues, 2019)."], "quench_ps": 14.1, "partly_crystallised": false, "strongest_bragg_peak_of_the_cations": 0.22, "barriers_ev": {"electrons": 1.137, "holes": -0.28}, "r2scan_gap_at_one_k_point_ev": 1.529, "largest_force_left_ev_angstrom": 0.117, "structure_from_learned_potential": {"lattice_angstrom": [[9.567, 5.524, 0.0], [-9.567, 5.524, 0.0], [0.0, 0.0, 46.936]], "sites_fractional": [["Ga", 0.9932, 0.4975, 0.6003], ["Ga", 0.1596, 0.828, 0.5987], ["Ga", 0.9973, 0.9979, 0.5973], ["Ga", 0.1648, 0.3327, 0.5905], ["Ga", 0.3226, 0.6637, 0.5995], ["Ga", 0.3341, 0.1662, 0.5978], ["Ga", 0.5018, 0.5014, 0.598], ["Ga", 0.663, 0.8312, 0.5975], ["Ga", 0.4984, 0.9993, 0.5985], ["Ga", 0.6647, 0.337, 0.595], ["Ga", 0.8293, 0.6688, 0.6004], ["Ga", 0.8295, 0.1664, 0.5961], ["N", 0.1583, 0.6625, 0.5843], ["N", 0.3283, 0.9949, 0.585], ["N", 0.1665, 0.1658, 0.5842], ["N", 0.3327, 0.5015, 0.5851], ["N", 0.493, 0.8291, 0.5857], ["N", 0.4952, 0.3347, 0.583], ["N", 0.6652, 0.6672, 0.5838], ["N", 0.8303, 0.9999, 0.5836], ["N", 0.6639, 0.1666, 0.5834], ["N", 0.8331, 0.5047, 0.5847], ["N", 0.9969, 0.8318, 0.5842], ["N", 0.9979, 0.3342, 0.5841], ["Ga", 0.1652, 0.6662, 0.5429], ["Ga", 0.3324, 0.9984, 0.543], ["Ga", 0.1668, 0.1646, 0.5417], ["Ga", 0.3357, 0.5026, 0.5421], ["Ga", 0.4991, 0.8329, 0.5431], ["Ga", 0.4992, 0.3338, 0.542], ["Ga", 0.6677, 0.667, 0.5426], ["Ga", 0.8329, 0.9995, 0.5423], ["Ga", 0.6657, 0.1662, 0.542], ["Ga", 0.8343, 0.502, 0.5429], ["Ga", 0.9994, 0.8321, 0.5428], ["Ga", 0.9981, 0.3341, 0.5417], ["N", 0.0, 0.5, 0.5288], ["N", 0.1667, 0.8333, 0.5288], ["N", 0.0, 0.0, 0.5288], ["N", 0.1667, 0.3333, 0.5288], ["N", 0.3333, 0.6667, 0.5288], ["N", 0.3333, 0.1667, 0.5288], ["N", 0.5, 0.5, 0.5288], ["N", 0.6667, 0.8333, 0.5288], ["N", 0.5, 0.0, 0.5288], ["N", 0.6667, 0.3333, 0.5288], ["N", 0.8333, 0.6667, 0.5288], ["N", 0.8333, 0.1667, 0.5288], ["Ga", 0.0, 0.5, 0.4871], ["Ga", 0.1667, 0.8333, 0.4871], ["Ga", 0.0, 0.0, 0.4871], ["Ga", 0.1667, 0.3333, 0.4871], ["Ga", 0.3333, 0.6667, 0.4871], ["Ga", 0.3333, 0.1667, 0.4871], ["Ga", 0.5, 0.5, 0.4871], ["Ga", 0.6667, 0.8333, 0.4871], ["Ga", 0.5, 0.0, 0.4871], ["Ga", 0.6667, 0.3333, 0.4871], ["Ga", 0.8333, 0.6667, 0.4871], ["Ga", 0.8333, 0.1667, 0.4871], ["N", 0.1667, 0.6667, 0.4735], ["N", 0.3333, 1.0, 0.4735], ["N", 0.1667, 0.1667, 0.4735], ["N", 0.3333, 0.5, 0.4735], ["N", 0.5, 0.8333, 0.4735], ["N", 0.5, 0.3333, 0.4735], ["N", 0.6667, 0.6667, 0.4735], ["N", 0.8333, 1.0, 0.4735], ["N", 0.6667, 0.1667, 0.4735], ["N", 0.8333, 0.5, 0.4735], ["N", 0.0, 0.8333, 0.4735], ["N", 1.0, 0.3333, 0.4735], ["Ga", 0.1667, 0.6667, 0.4318], ["Ga", 0.3333, 1.0, 0.4318], ["Ga", 0.1667, 0.1667, 0.4318], ["Ga", 0.3333, 0.5, 0.4318], ["Ga", 0.5, 0.8333, 0.4318], ["Ga", 0.5, 0.3333, 0.4318], ["Ga", 0.6667, 0.6667, 0.4318], ["Ga", 0.8333, 1.0, 0.4318], ["Ga", 0.6667, 0.1667, 0.4318], ["Ga", 0.8333, 0.5, 0.4318], ["Ga", 0.0, 0.8333, 0.4318], ["Ga", 1.0, 0.3333, 0.4318], ["N", 0.0, 0.5, 0.4181], ["N", 0.1667, 0.8333, 0.4181], ["N", 0.0, 0.0, 0.4181], ["N", 0.1667, 0.3333, 0.4181], ["N", 0.3333, 0.6667, 0.4181], ["N", 0.3333, 0.1667, 0.4181], ["N", 0.5, 0.5, 0.4181], ["N", 0.6667, 0.8333, 0.4181], ["N", 0.5, 0.0, 0.4181], ["N", 0.6667, 0.3333, 0.4181], ["N", 0.8333, 0.6667, 0.4181], ["N", 0.8333, 0.1667, 0.4181], ["Ga", 0.0, 0.5, 0.3765], ["Ga", 0.1667, 0.8333, 0.3765], ["Ga", 0.0, 0.0, 0.3765], ["Ga", 0.1667, 0.3333, 0.3765], ["Ga", 0.3333, 0.6667, 0.3765], ["Ga", 0.3333, 0.1667, 0.3765], ["Ga", 0.5, 0.5, 0.3765], ["Ga", 0.6667, 0.8333, 0.3765], ["Ga", 0.5, 0.0, 0.3765], ["Ga", 0.6667, 0.3333, 0.3765], ["Ga", 0.8333, 0.6667, 0.3765], ["Ga", 0.8333, 0.1667, 0.3765], ["N", 0.1667, 0.6667, 0.3628], ["N", 0.3333, 1.0, 0.3628], ["N", 0.1667, 0.1667, 0.3628], ["N", 0.3333, 0.5, 0.3628], ["N", 0.5, 0.8333, 0.3628], ["N", 0.5, 0.3333, 0.3628], ["N", 0.6667, 0.6667, 0.3628], ["N", 0.8333, 1.0, 0.3628], ["N", 0.6667, 0.1667, 0.3628], ["N", 0.8333, 0.5, 0.3628], ["N", 0.0, 0.8333, 0.3628], ["N", 1.0, 0.3333, 0.3628], ["H", 0.3333, 1.0, 0.3411], ["H", 0.1667, 0.1667, 0.3411], ["H", 0.3333, 0.5, 0.3411], ["H", 0.5, 0.8333, 0.3411], ["H", 0.6667, 0.6667, 0.3411], ["H", 0.6667, 0.1667, 0.3411], ["H", 0.8333, 0.5, 0.3411], ["H", 0.0, 0.8333, 0.3411], ["H", 1.0, 0.3333, 0.3411], ["Ga", 0.0038, 0.5001, 0.9999], ["Ga", 0.1672, 0.8328, 0.0018], ["Ga", 0.0046, 0.002, 0.9983], ["Ga", 0.1721, 0.3331, 0.0011], ["Ga", 0.3369, 0.6665, 0.0003], ["Ga", 0.3382, 0.1653, 0.9982], ["Ga", 0.5029, 0.499, 0.0002], ["Ga", 0.6676, 0.8293, 0.9993], ["Ga", 0.5, 0.9942, 0.001], ["Ga", 0.6699, 0.3321, 0.9991], ["Ga", 0.8341, 0.6664, 0.9998], ["Ga", 0.8347, 0.165, 0.0066], ["N", 0.1681, 0.6657, 0.0142], ["N", 0.335, 0.9998, 0.0141], ["N", 0.1725, 0.1661, 0.013], ["N", 0.3365, 0.5001, 0.0139], ["N", 0.5036, 0.831, 0.0141], ["N", 0.5032, 0.3316, 0.0128], ["N", 0.6679, 0.6653, 0.0145], ["N", 0.8356, 0.9977, 0.013], ["N", 0.6673, 0.1641, 0.0141], ["N", 0.836, 0.4982, 0.0125], ["N", 0.0004, 0.8351, 0.013], ["N", 0.0027, 0.3319, 0.0139], ["Ga", 0.1672, 0.6667, 0.0556], ["Ga", 0.3334, 0.0007, 0.0555], ["Ga", 0.168, 0.1662, 0.0549], ["Ga", 0.3346, 0.5006, 0.0554], ["Ga", 0.5006, 0.8328, 0.0554], ["Ga", 0.5, 0.333, 0.0548], ["Ga", 0.6666, 0.6663, 0.0554], ["Ga", 0.8335, 0.9977, 0.0557], ["Ga", 0.6653, 0.1665, 0.0561], ["Ga", 0.8335, 0.4999, 0.0548], ["Ga", 0.9998, 0.8336, 0.0551], ["Ga", 0.0018, 0.3347, 0.0562], ["N", 0.0, 0.5, 0.069], ["N", 0.1667, 0.8333, 0.069], ["N", 0.0, 0.0, 0.069], ["N", 0.1667, 0.3333, 0.069], ["N", 0.3333, 0.6667, 0.069], ["N", 0.3333, 0.1667, 0.069], ["N", 0.5, 0.5, 0.069], ["N", 0.6667, 0.8333, 0.069], ["N", 0.5, 0.0, 0.069], ["N", 0.6667, 0.3333, 0.069], ["N", 0.8333, 0.6667, 0.069], ["N", 0.8333, 0.1667, 0.069], ["Ga", 0.0, 0.5, 0.1107], ["Ga", 0.1667, 0.8333, 0.1107], ["Ga", 0.0, 0.0, 0.1107], ["Ga", 0.1667, 0.3333, 0.1107], ["Ga", 0.3333, 0.6667, 0.1107], ["Ga", 0.3333, 0.1667, 0.1107], ["Ga", 0.5, 0.5, 0.1107], ["Ga", 0.6667, 0.8333, 0.1107], ["Ga", 0.5, 0.0, 0.1107], ["Ga", 0.6667, 0.3333, 0.1107], ["Ga", 0.8333, 0.6667, 0.1107], ["Ga", 0.8333, 0.1667, 0.1107], ["N", 0.1667, 0.6667, 0.1243], ["N", 0.3333, 1.0, 0.1243], ["N", 0.1667, 0.1667, 0.1243], ["N", 0.3333, 0.5, 0.1243], ["N", 0.5, 0.8333, 0.1243], ["N", 0.5, 0.3333, 0.1243], ["N", 0.6667, 0.6667, 0.1243], ["N", 0.8333, 1.0, 0.1243], ["N", 0.6667, 0.1667, 0.1243], ["N", 0.8333, 0.5, 0.1243], ["N", 0.0, 0.8333, 0.1243], ["N", 1.0, 0.3333, 0.1243], ["Ga", 0.1667, 0.6667, 0.166], ["Ga", 0.3333, 1.0, 0.166], ["Ga", 0.1667, 0.1667, 0.166], ["Ga", 0.3333, 0.5, 0.166], ["Ga", 0.5, 0.8333, 0.166], ["Ga", 0.5, 0.3333, 0.166], ["Ga", 0.6667, 0.6667, 0.166], ["Ga", 0.8333, 1.0, 0.166], ["Ga", 0.6667, 0.1667, 0.166], ["Ga", 0.8333, 0.5, 0.166], ["Ga", 0.0, 0.8333, 0.166], ["Ga", 1.0, 0.3333, 0.166], ["N", 0.0, 0.5, 0.1796], ["N", 0.1667, 0.8333, 0.1796], ["N", 0.0, 0.0, 0.1796], ["N", 0.1667, 0.3333, 0.1796], ["N", 0.3333, 0.6667, 0.1796], ["N", 0.3333, 0.1667, 0.1796], ["N", 0.5, 0.5, 0.1796], ["N", 0.6667, 0.8333, 0.1796], ["N", 0.5, 0.0, 0.1796], ["N", 0.6667, 0.3333, 0.1796], ["N", 0.8333, 0.6667, 0.1796], ["N", 0.8333, 0.1667, 0.1796], ["Ga", 0.0, 0.5, 0.2213], ["Ga", 0.1667, 0.8333, 0.2213], ["Ga", 0.0, 0.0, 0.2213], ["Ga", 0.1667, 0.3333, 0.2213], ["Ga", 0.3333, 0.6667, 0.2213], ["Ga", 0.3333, 0.1667, 0.2213], ["Ga", 0.5, 0.5, 0.2213], ["Ga", 0.6667, 0.8333, 0.2213], ["Ga", 0.5, 0.0, 0.2213], ["Ga", 0.6667, 0.3333, 0.2213], ["Ga", 0.8333, 0.6667, 0.2213], ["Ga", 0.8333, 0.1667, 0.2213], ["N", 0.1667, 0.6667, 0.235], ["N", 0.3333, 1.0, 0.235], ["N", 0.1667, 0.1667, 0.235], ["N", 0.3333, 0.5, 0.235], ["N", 0.5, 0.8333, 0.235], ["N", 0.5, 0.3333, 0.235], ["N", 0.6667, 0.6667, 0.235], ["N", 0.8333, 1.0, 0.235], ["N", 0.6667, 0.1667, 0.235], ["N", 0.8333, 0.5, 0.235], ["N", 0.0, 0.8333, 0.235], ["N", 1.0, 0.3333, 0.235], ["H", 0.3333, 1.0, 0.2567], ["H", 0.1667, 0.1667, 0.2567], ["H", 0.3333, 0.5, 0.2567], ["H", 0.5, 0.8333, 0.2567], ["H", 0.6667, 0.6667, 0.2567], ["H", 0.6667, 0.1667, 0.2567], ["H", 0.8333, 0.5, 0.2567], ["H", 0.0, 0.8333, 0.2567], ["H", 1.0, 0.3333, 0.2567], ["Nb", 0.9306, 0.0765, 0.7801], ["O", 0.6566, 0.5128, 0.6911], ["O", 0.2087, 0.4082, 0.9087], ["O", 0.648, 0.3396, 0.6335], ["O", 0.8812, 0.144, 0.8153], ["Nb", 0.8877, 0.3018, 0.6687], ["Nb", 0.3013, 0.8219, 0.94], ["O", 0.0275, 0.4845, 0.9613], ["O", 0.567, 0.7618, 0.7713], ["O", 0.1931, 0.6638, 0.9149], ["O", 0.3532, 0.4666, 0.7773], ["O", 0.8704, 0.2608, 0.8682], ["Nb", 0.8266, 0.2773, 0.9037], ["O", 0.5556, 0.6709, 0.9069], ["O", 0.6227, 0.9209, 0.7151], ["O", 0.3965, 0.0272, 0.7968], ["Nb", 0.888, 0.6294, 0.7277], ["O", 0.4075, 0.628, 0.8174], ["O", 0.0314, 0.5712, 0.8517], ["O", 0.6435, 0.003, 0.8561], ["O", 0.6267, 0.5706, 0.8039], ["O", 0.3633, 0.1702, 0.6361], ["O", 0.2231, 0.2643, 0.7201], ["O", 0.5203, 0.5089, 0.9608], ["N", 0.8961, 0.1359, 0.6891], ["Nb", 0.5235, 0.1848, 0.6543], ["O", 0.3368, 0.589, 0.733], ["O", 0.768, 0.579, 0.8566], ["O", 0.0227, 0.048, 0.96], ["N", 0.8227, 0.8584, 0.6858], ["O", 0.059, 0.4202, 0.7489], ["Nb", 0.5079, 0.14, 0.9416], ["Nb", 0.6273, 0.6213, 0.875], ["Nb", 0.8455, 0.9937, 0.6546], ["O", 0.6743, 0.7724, 0.8515], ["Nb", 0.0791, 0.1934, 0.9338], ["O", 0.9044, 0.9472, 0.7476], ["Nb", 0.3154, 0.1003, 0.8256], ["O", 0.7637, 0.6742, 0.7417], ["N", 0.8, 0.4345, 0.7341], ["Mg", 0.7293, 0.7357, 0.7781], ["N", 0.2758, 0.0488, 0.7437], ["Mg", 0.1685, 0.4093, 0.7187], ["N", 0.4368, 0.1134, 0.8548], ["N", 0.2979, 0.76, 0.6888], ["Mg", 0.2347, 0.6355, 0.8387], ["O", 0.3748, 0.9677, 0.911], ["O", 0.8161, 0.6666, 0.9614], ["Mg", 0.7836, 0.2706, 0.7603], ["Mg", 0.3081, 0.2786, 0.7628], ["Nb", 0.6124, 0.3499, 0.7156], ["N", 0.4805, 0.9806, 0.9609], ["Nb", 0.1794, 0.518, 0.9391], ["O", 0.22, 0.1927, 0.8494], ["Nb", 0.7864, 0.9728, 0.8404], ["O", 0.3522, 0.8164, 0.8588], ["O", 0.829, 0.9025, 0.8037], ["N", 0.4518, 0.1931, 0.6925], ["O", 0.1213, 0.7887, 0.6387], ["N", 0.9242, 0.2132, 0.9276], ["Mg", 0.9551, 0.3531, 0.8327], ["O", 0.5139, 0.0263, 0.6377], ["Nb", 0.6541, 0.6445, 0.6641], ["O", 0.1736, 0.834, 0.962], ["Nb", 0.2658, 0.1268, 0.7085], ["O", 0.3679, 0.1666, 0.9584], ["Nb", 0.4738, 0.9867, 0.8723], ["O", 0.5848, 0.1592, 0.7463], ["O", 0.3885, 0.2829, 0.8038], ["O", 0.1299, 0.9877, 0.6861], ["O", 0.5157, 0.6793, 0.6854], ["O", 0.3864, 0.8292, 0.7501], ["Nb", 0.0345, 0.5318, 0.774], ["O", 0.5244, 0.5333, 0.637], ["N", 0.9949, 0.6846, 0.6891], ["O", 0.7441, 0.618, 0.907], ["O", 0.2593, 0.6325, 0.6367], ["O", 0.1639, 0.4156, 0.8477], ["N", 0.8927, 0.4009, 0.7953], ["O", 0.9697, 0.4643, 0.6392], ["O", 0.6237, 0.1642, 0.9054], ["Nb", 0.9294, 0.6166, 0.8769], ["N", 0.8203, 0.6904, 0.641], ["Nb", 0.6629, 0.6584, 0.9414], ["O", 0.0752, 0.4564, 0.6867], ["Nb", 0.4368, 0.7532, 0.71], ["O", 0.6755, 0.8431, 0.637], ["N", 0.726, 0.278, 0.6819], ["Nb", 0.4518, 0.477, 0.8151], ["O", 0.0282, 0.8005, 0.885], ["O", 0.676, 0.8155, 0.9603], ["N", 0.9956, 0.996, 0.6374], ["O", 0.9193, 0.0097, 0.8653], ["O", 0.8386, 0.1304, 0.7522], ["Mg", 0.0868, 0.9921, 0.8707], ["Nb", 0.1451, 0.6377, 0.6662], ["O", 0.1528, 0.1582, 0.9003], ["Nb", 0.2462, 0.3443, 0.8713], ["N", 0.3249, 0.6692, 0.9597], ["Nb", 0.3819, 0.6534, 0.7753], ["O", 0.1837, 0.3485, 0.9615], ["O", 0.1503, 0.9492, 0.8326], ["O", 0.8926, 0.4693, 0.9059], ["O", 0.4926, 0.3507, 0.7411], ["N", 0.445, 0.462, 0.86], ["O", 0.0213, 0.6879, 0.7567], ["Nb", 0.815, 0.9883, 0.717], ["O", 0.2088, 0.6389, 0.7951], ["Nb", 0.9918, 0.8171, 0.6641], ["Nb", 0.4128, 0.0118, 0.758], ["O", 0.6605, 0.2849, 0.9606], ["O", 0.8398, 0.1654, 0.6359], ["O", 0.116, 0.1724, 0.7803]]}, "structure_after_r2scan": {"lattice_angstrom": [[9.567, 5.524, 0.0], [-9.567, 5.524, 0.0], [0.0, 0.0, 46.936]], "sites_fractional": [["Ga", 0.9935, 0.4984, 0.6006], ["Ga", 0.1607, 0.8296, 0.5985], ["Ga", 0.9978, 0.9994, 0.5979], ["Ga", 0.1654, 0.3338, 0.5914], ["Ga", 0.3222, 0.6638, 0.6001], ["Ga", 0.3351, 0.1678, 0.598], ["Ga", 0.5025, 0.5028, 0.598], ["Ga", 0.6638, 0.8331, 0.5976], ["Ga", 0.4985, 0.0006, 0.5989], ["Ga", 0.6651, 0.3382, 0.5952], ["Ga", 0.8301, 0.6709, 0.601], ["Ga", 0.8297, 0.1673, 0.5964], ["N", 0.1585, 0.6634, 0.5844], ["N", 0.3292, 0.9964, 0.5849], ["N", 0.167, 0.167, 0.5842], ["N", 0.3331, 0.5026, 0.5851], ["N", 0.4927, 0.83, 0.5858], ["N", 0.496, 0.3362, 0.5829], ["N", 0.666, 0.6688, 0.5838], ["N", 0.8312, 0.0015, 0.5834], ["N", 0.6642, 0.1676, 0.5835], ["N", 0.8338, 0.5061, 0.5847], ["N", 0.9979, 0.8336, 0.5844], ["N", 0.9985, 0.3351, 0.5842], ["Ga", 0.1652, 0.6663, 0.5432], ["Ga", 0.3325, 0.9986, 0.5432], ["Ga", 0.1668, 0.165, 0.5421], ["Ga", 0.3356, 0.5026, 0.5424], ["Ga", 0.4988, 0.8329, 0.5435], ["Ga", 0.4993, 0.334, 0.5421], ["Ga", 0.6679, 0.6672, 0.5428], ["Ga", 0.833, 0.9998, 0.5424], ["Ga", 0.6657, 0.1663, 0.5423], ["Ga", 0.8344, 0.5024, 0.5432], ["Ga", 0.9993, 0.8323, 0.5431], ["Ga", 0.9983, 0.3343, 0.542], ["N", 0.0, 0.5, 0.5288], ["N", 0.1667, 0.8333, 0.5288], ["N", 0.0, 0.0, 0.5288], ["N", 0.1667, 0.3333, 0.5288], ["N", 0.3333, 0.6667, 0.5288], ["N", 0.3333, 0.1667, 0.5288], ["N", 0.5, 0.5, 0.5288], ["N", 0.6667, 0.8333, 0.5288], ["N", 0.5, 0.0, 0.5288], ["N", 0.6667, 0.3333, 0.5288], ["N", 0.8333, 0.6667, 0.5288], ["N", 0.8333, 0.1667, 0.5288], ["Ga", 0.0, 0.5, 0.4871], ["Ga", 0.1667, 0.8333, 0.4871], ["Ga", 0.0, 0.0, 0.4871], ["Ga", 0.1667, 0.3333, 0.4871], ["Ga", 0.3333, 0.6667, 0.4871], ["Ga", 0.3333, 0.1667, 0.4871], ["Ga", 0.5, 0.5, 0.4871], ["Ga", 0.6667, 0.8333, 0.4871], ["Ga", 0.5, 0.0, 0.4871], ["Ga", 0.6667, 0.3333, 0.4871], ["Ga", 0.8333, 0.6667, 0.4871], ["Ga", 0.8333, 0.1667, 0.4871], ["N", 0.1667, 0.6667, 0.4735], ["N", 0.3333, 1.0, 0.4735], ["N", 0.1667, 0.1667, 0.4735], ["N", 0.3333, 0.5, 0.4735], ["N", 0.5, 0.8333, 0.4735], ["N", 0.5, 0.3333, 0.4735], ["N", 0.6667, 0.6667, 0.4735], ["N", 0.8333, 1.0, 0.4735], ["N", 0.6667, 0.1667, 0.4735], ["N", 0.8333, 0.5, 0.4735], ["N", 0.0, 0.8333, 0.4735], ["N", 1.0, 0.3333, 0.4735], ["Ga", 0.1667, 0.6667, 0.4318], ["Ga", 0.3333, 1.0, 0.4318], ["Ga", 0.1667, 0.1667, 0.4318], ["Ga", 0.3333, 0.5, 0.4318], ["Ga", 0.5, 0.8333, 0.4318], ["Ga", 0.5, 0.3333, 0.4318], ["Ga", 0.6667, 0.6667, 0.4318], ["Ga", 0.8333, 1.0, 0.4318], ["Ga", 0.6667, 0.1667, 0.4318], ["Ga", 0.8333, 0.5, 0.4318], ["Ga", 0.0, 0.8333, 0.4318], ["Ga", 1.0, 0.3333, 0.4318], ["N", 0.0, 0.5, 0.4181], ["N", 0.1667, 0.8333, 0.4181], ["N", 0.0, 0.0, 0.4181], ["N", 0.1667, 0.3333, 0.4181], ["N", 0.3333, 0.6667, 0.4181], ["N", 0.3333, 0.1667, 0.4181], ["N", 0.5, 0.5, 0.4181], ["N", 0.6667, 0.8333, 0.4181], ["N", 0.5, 0.0, 0.4181], ["N", 0.6667, 0.3333, 0.4181], ["N", 0.8333, 0.6667, 0.4181], ["N", 0.8333, 0.1667, 0.4181], ["Ga", 0.0, 0.5, 0.3765], ["Ga", 0.1667, 0.8333, 0.3765], ["Ga", 0.0, 0.0, 0.3765], ["Ga", 0.1667, 0.3333, 0.3765], ["Ga", 0.3333, 0.6667, 0.3765], ["Ga", 0.3333, 0.1667, 0.3765], ["Ga", 0.5, 0.5, 0.3765], ["Ga", 0.6667, 0.8333, 0.3765], ["Ga", 0.5, 0.0, 0.3765], ["Ga", 0.6667, 0.3333, 0.3765], ["Ga", 0.8333, 0.6667, 0.3765], ["Ga", 0.8333, 0.1667, 0.3765], ["N", 0.1667, 0.6667, 0.3628], ["N", 0.3333, 1.0, 0.3628], ["N", 0.1667, 0.1667, 0.3628], ["N", 0.3333, 0.5, 0.3628], ["N", 0.5, 0.8333, 0.3628], ["N", 0.5, 0.3333, 0.3628], ["N", 0.6667, 0.6667, 0.3628], ["N", 0.8333, 1.0, 0.3628], ["N", 0.6667, 0.1667, 0.3628], ["N", 0.8333, 0.5, 0.3628], ["N", 0.0, 0.8333, 0.3628], ["N", 1.0, 0.3333, 0.3628], ["H", 0.3333, 1.0, 0.3411], ["H", 0.1667, 0.1667, 0.3411], ["H", 0.3333, 0.5, 0.3411], ["H", 0.5, 0.8333, 0.3411], ["H", 0.6667, 0.6667, 0.3411], ["H", 0.6667, 0.1667, 0.3411], ["H", 0.8333, 0.5, 0.3411], ["H", 0.0, 0.8333, 0.3411], ["H", 1.0, 0.3333, 0.3411], ["Ga", 0.004, 0.5011, 0.9997], ["Ga", 0.1675, 0.8334, 0.0016], ["Ga", 0.0056, 0.0041, 0.9976], ["Ga", 0.1725, 0.334, 0.0005], ["Ga", 0.3364, 0.6664, 0.9997], ["Ga", 0.3389, 0.166, 0.9982], ["Ga", 0.504, 0.4998, 0.9997], ["Ga", 0.6681, 0.8296, 0.9988], ["Ga", 0.4999, 0.9944, 0.0009], ["Ga", 0.6701, 0.3323, 0.999], ["Ga", 0.8345, 0.6672, 0.9992], ["Ga", 0.8353, 0.166, 0.0058], ["N", 0.1685, 0.6664, 0.0142], ["N", 0.3352, 0.0003, 0.0142], ["N", 0.1732, 0.1674, 0.0129], ["N", 0.3374, 0.5007, 0.0137], ["N", 0.5036, 0.8308, 0.0139], ["N", 0.504, 0.3325, 0.013], ["N", 0.6687, 0.666, 0.0145], ["N", 0.8362, 0.9987, 0.0128], ["N", 0.6677, 0.1643, 0.0142], ["N", 0.8361, 0.4989, 0.0126], ["N", 0.0011, 0.8365, 0.0128], ["N", 0.0033, 0.3326, 0.0139], ["Ga", 0.1673, 0.6668, 0.0554], ["Ga", 0.3334, 0.0007, 0.0553], ["Ga", 0.168, 0.1664, 0.0546], ["Ga", 0.3347, 0.5008, 0.0551], ["Ga", 0.5005, 0.8325, 0.0552], ["Ga", 0.5001, 0.3332, 0.0547], ["Ga", 0.6666, 0.6663, 0.0552], ["Ga", 0.8336, 0.9978, 0.0553], ["Ga", 0.6654, 0.1665, 0.0559], ["Ga", 0.8335, 0.5001, 0.0546], ["Ga", 0.9996, 0.8338, 0.0547], ["Ga", 0.0018, 0.3347, 0.0559], ["N", 0.0, 0.5, 0.069], ["N", 0.1667, 0.8333, 0.069], ["N", 0.0, 0.0, 0.069], ["N", 0.1667, 0.3333, 0.069], ["N", 0.3333, 0.6667, 0.069], ["N", 0.3333, 0.1667, 0.069], ["N", 0.5, 0.5, 0.069], ["N", 0.6667, 0.8333, 0.069], ["N", 0.5, 0.0, 0.069], ["N", 0.6667, 0.3333, 0.069], ["N", 0.8333, 0.6667, 0.069], ["N", 0.8333, 0.1667, 0.069], ["Ga", 0.0, 0.5, 0.1107], ["Ga", 0.1667, 0.8333, 0.1107], ["Ga", 0.0, 0.0, 0.1107], ["Ga", 0.1667, 0.3333, 0.1107], ["Ga", 0.3333, 0.6667, 0.1107], ["Ga", 0.3333, 0.1667, 0.1107], ["Ga", 0.5, 0.5, 0.1107], ["Ga", 0.6667, 0.8333, 0.1107], ["Ga", 0.5, 0.0, 0.1107], ["Ga", 0.6667, 0.3333, 0.1107], ["Ga", 0.8333, 0.6667, 0.1107], ["Ga", 0.8333, 0.1667, 0.1107], ["N", 0.1667, 0.6667, 0.1243], ["N", 0.3333, 1.0, 0.1243], ["N", 0.1667, 0.1667, 0.1243], ["N", 0.3333, 0.5, 0.1243], ["N", 0.5, 0.8333, 0.1243], ["N", 0.5, 0.3333, 0.1243], ["N", 0.6667, 0.6667, 0.1243], ["N", 0.8333, 1.0, 0.1243], ["N", 0.6667, 0.1667, 0.1243], ["N", 0.8333, 0.5, 0.1243], ["N", 0.0, 0.8333, 0.1243], ["N", 1.0, 0.3333, 0.1243], ["Ga", 0.1667, 0.6667, 0.166], ["Ga", 0.3333, 1.0, 0.166], ["Ga", 0.1667, 0.1667, 0.166], ["Ga", 0.3333, 0.5, 0.166], ["Ga", 0.5, 0.8333, 0.166], ["Ga", 0.5, 0.3333, 0.166], ["Ga", 0.6667, 0.6667, 0.166], ["Ga", 0.8333, 1.0, 0.166], ["Ga", 0.6667, 0.1667, 0.166], ["Ga", 0.8333, 0.5, 0.166], ["Ga", 0.0, 0.8333, 0.166], ["Ga", 1.0, 0.3333, 0.166], ["N", 0.0, 0.5, 0.1796], ["N", 0.1667, 0.8333, 0.1796], ["N", 0.0, 0.0, 0.1796], ["N", 0.1667, 0.3333, 0.1796], ["N", 0.3333, 0.6667, 0.1796], ["N", 0.3333, 0.1667, 0.1796], ["N", 0.5, 0.5, 0.1796], ["N", 0.6667, 0.8333, 0.1796], ["N", 0.5, 0.0, 0.1796], ["N", 0.6667, 0.3333, 0.1796], ["N", 0.8333, 0.6667, 0.1796], ["N", 0.8333, 0.1667, 0.1796], ["Ga", 0.0, 0.5, 0.2213], ["Ga", 0.1667, 0.8333, 0.2213], ["Ga", 0.0, 0.0, 0.2213], ["Ga", 0.1667, 0.3333, 0.2213], ["Ga", 0.3333, 0.6667, 0.2213], ["Ga", 0.3333, 0.1667, 0.2213], ["Ga", 0.5, 0.5, 0.2213], ["Ga", 0.6667, 0.8333, 0.2213], ["Ga", 0.5, 0.0, 0.2213], ["Ga", 0.6667, 0.3333, 0.2213], ["Ga", 0.8333, 0.6667, 0.2213], ["Ga", 0.8333, 0.1667, 0.2213], ["N", 0.1667, 0.6667, 0.235], ["N", 0.3333, 1.0, 0.235], ["N", 0.1667, 0.1667, 0.235], ["N", 0.3333, 0.5, 0.235], ["N", 0.5, 0.8333, 0.235], ["N", 0.5, 0.3333, 0.235], ["N", 0.6667, 0.6667, 0.235], ["N", 0.8333, 1.0, 0.235], ["N", 0.6667, 0.1667, 0.235], ["N", 0.8333, 0.5, 0.235], ["N", 0.0, 0.8333, 0.235], ["N", 1.0, 0.3333, 0.235], ["H", 0.3333, 1.0, 0.2567], ["H", 0.1667, 0.1667, 0.2567], ["H", 0.3333, 0.5, 0.2567], ["H", 0.5, 0.8333, 0.2567], ["H", 0.6667, 0.6667, 0.2567], ["H", 0.6667, 0.1667, 0.2567], ["H", 0.8333, 0.5, 0.2567], ["H", 0.0, 0.8333, 0.2567], ["H", 1.0, 0.3333, 0.2567], ["Nb", 0.9277, 0.0902, 0.781], ["O", 0.6582, 0.5159, 0.69], ["O", 0.2105, 0.4109, 0.9089], ["O", 0.6486, 0.3443, 0.6334], ["O", 0.8824, 0.1565, 0.8163], ["Nb", 0.8835, 0.3033, 0.6694], ["Nb", 0.3032, 0.8221, 0.9401], ["O", 0.0252, 0.4858, 0.9614], ["O", 0.5407, 0.7605, 0.7702], ["O", 0.1942, 0.6677, 0.9145], ["O", 0.3415, 0.4644, 0.7772], ["O", 0.8669, 0.2721, 0.8679], ["Nb", 0.8272, 0.2865, 0.9036], ["O", 0.5532, 0.666, 0.9076], ["O", 0.626, 0.9325, 0.7164], ["O", 0.3982, 0.0304, 0.7958], ["Nb", 0.8748, 0.6354, 0.7273], ["O", 0.3932, 0.6259, 0.8163], ["O", 0.0301, 0.579, 0.8522], ["O", 0.6427, 0.0139, 0.8566], ["O", 0.6238, 0.586, 0.8018], ["O", 0.3642, 0.1736, 0.636], ["O", 0.2128, 0.2692, 0.7207], ["O", 0.5236, 0.5082, 0.9607], ["N", 0.8958, 0.1445, 0.6889], ["Nb", 0.5252, 0.1883, 0.6543], ["O", 0.3622, 0.5921, 0.7298], ["O", 0.7666, 0.5836, 0.856], ["O", 0.0252, 0.0534, 0.9598], ["N", 0.8272, 0.8706, 0.6869], ["O", 0.1364, 0.5137, 0.7533], ["Nb", 0.5083, 0.1403, 0.9416], ["Nb", 0.6267, 0.6247, 0.8745], ["Nb", 0.8484, 0.0009, 0.6547], ["O", 0.6699, 0.7794, 0.8531], ["Nb", 0.0826, 0.1984, 0.933], ["O", 0.8747, 0.941, 0.7511], ["Nb", 0.3164, 0.1054, 0.8237], ["O", 0.7411, 0.6719, 0.7391], ["N", 0.8008, 0.4427, 0.7332], ["Mg", 0.7176, 0.7536, 0.7748], ["N", 0.2761, 0.0604, 0.744], ["Mg", 0.172, 0.4256, 0.7202], ["N", 0.4298, 0.1162, 0.8547], ["N", 0.2945, 0.7515, 0.6884], ["Mg", 0.237, 0.644, 0.8402], ["O", 0.3763, 0.9719, 0.9117], ["O", 0.8192, 0.6668, 0.961], ["Mg", 0.7834, 0.2873, 0.7609], ["Mg", 0.3043, 0.2801, 0.7629], ["Nb", 0.6095, 0.3503, 0.7152], ["N", 0.4829, 0.9804, 0.9609], ["Nb", 0.1746, 0.5177, 0.9382], ["O", 0.2202, 0.1991, 0.8481], ["Nb", 0.7834, 0.9812, 0.8408], ["O", 0.3531, 0.8207, 0.8608], ["O", 0.81, 0.9107, 0.8041], ["N", 0.4472, 0.1963, 0.6918], ["O", 0.1261, 0.7952, 0.6385], ["N", 0.9292, 0.2216, 0.9266], ["Mg", 0.9589, 0.3634, 0.8324], ["O", 0.5127, 0.0277, 0.6379], ["Nb", 0.654, 0.6466, 0.6636], ["O", 0.1749, 0.8337, 0.9621], ["Nb", 0.265, 0.1384, 0.7089], ["O", 0.3687, 0.1668, 0.9589], ["Nb", 0.4727, 0.9944, 0.8726], ["O", 0.5853, 0.1689, 0.7459], ["O", 0.3918, 0.2889, 0.8029], ["O", 0.1296, 0.9943, 0.6873], ["O", 0.5317, 0.701, 0.6834], ["O", 0.3726, 0.8325, 0.747], ["Nb", 0.0431, 0.5752, 0.777], ["O", 0.5244, 0.5359, 0.6367], ["N", 0.9915, 0.6933, 0.6895], ["O", 0.7491, 0.6247, 0.9067], ["O", 0.2541, 0.6256, 0.6366], ["O", 0.1627, 0.4219, 0.8483], ["N", 0.9066, 0.42, 0.7941], ["O", 0.9665, 0.4643, 0.6392], ["O", 0.6239, 0.1724, 0.9058], ["Nb", 0.9281, 0.6248, 0.877], ["N", 0.8246, 0.699, 0.6409], ["Nb", 0.6649, 0.6594, 0.941], ["O", 0.0652, 0.4581, 0.6884], ["Nb", 0.443, 0.7587, 0.71], ["O", 0.6808, 0.8527, 0.6364], ["N", 0.7171, 0.2748, 0.6819], ["Nb", 0.4501, 0.485, 0.8134], ["O", 0.0295, 0.8094, 0.8837], ["O", 0.6774, 0.8163, 0.9602], ["N", 0.0011, 0.0073, 0.6377], ["O", 0.9194, 0.0159, 0.8649], ["O", 0.8639, 0.1656, 0.7522], ["Mg", 0.0886, 0.0002, 0.8685], ["Nb", 0.1419, 0.6367, 0.6663], ["O", 0.157, 0.1637, 0.8997], ["Nb", 0.2472, 0.3481, 0.8705], ["N", 0.3234, 0.6677, 0.9594], ["Nb", 0.356, 0.6468, 0.7743], ["O", 0.1842, 0.3519, 0.9614], ["O", 0.1482, 0.9571, 0.83], ["O", 0.8976, 0.4781, 0.9064], ["O", 0.4835, 0.3519, 0.7389], ["N", 0.4443, 0.469, 0.859], ["O", 0.9999, 0.7063, 0.7581], ["Nb", 0.815, 0.9929, 0.7167], ["O", 0.2129, 0.6764, 0.7986], ["Nb", 0.0018, 0.827, 0.6636], ["Nb", 0.4117, 0.0176, 0.7568], ["O", 0.6614, 0.2843, 0.9609], ["O", 0.8395, 0.1686, 0.6359], ["O", 0.1126, 0.1697, 0.7807]]}, "definitions": "The barrier for holes is the channel's valence edge less the insulator's, and that for electrons is the insulator's conduction edge less the channel's. By our own rule, the glass's valence edge passes over one filled level for every 20 anions, which in oxides usually puts it 0.2 to 0.7 eV under the highest, and with nitrogen can put it further. Its conduction edge passes over up to as many empty levels that are spread over fewer than ten atoms.", "run_times": ["r²SCAN and HSE06 on the channel's crystal (4 atoms): 11 s on 16 vCPUs (Intel Xeon).", "melt, quench and vibrations of the glass with PET-MAD, 6 runs (105 atoms): 1,789 to 2,000 s each on 4 vCPUs (AMD EPYC).", "r²SCAN relaxation of the glass in the DFT code, 6 runs (105 atoms): 423 to 779 s each on 16 vCPUs (AMD EPYC, Intel Xeon).", "levels of the glass in the DFT code, once with HSE06 and twice with dielectric-dependent PBE0, 6 runs (105 atoms): 432 to 532 s each on 16 vCPUs (AMD EPYC, Intel Xeon).", "melt and quench of the insulator on the channel with PET-MAD, 10 runs (281 atoms): 1,163 to 2,845 s each on 16 vCPUs (AMD EPYC).", "r²SCAN relaxation of the stack in the DFT code, 10 runs (371 atoms): 392 to 809 s each on 16 vCPUs (AMD EPYC, Intel Xeon)."]}